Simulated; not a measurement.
{"series": "the step Si–Si + H₂O → Si–OH + H–Si, at the O vacancy of amorphous SiO₂ in a stack of HfO₂/SiO₂ on Si(001) (model 2), by its depth at interface 1, the upper (001) face of Si under SiO₂", "what_changes": "its depth, and with it the local bonds and strain, which differ from site to site", "about": "These values are gathered from the members' own records, and the series may have further members that aren't given here. A pair of members is compared in the methods that have both. The methods disagree on it if two put it in opposite orders, each by more than any stated margin, and it's otherwise too close to tell if one is within that margin. Signs are counted likewise. A percentage is null where the mean size is within the margin. Agreement between methods doesn't show that they're right.", "quantities": [{"quantity": "the barrier from the start, in eV", "methods_and_checks": ["Plane-wave PAW DFT, with waves that fade out about a cutoff of 510 eV and end at 561, the one k-point (¼, ¼, ¼) and 0.01 eV of Gaussian smearing. A learned potential proposed each route, and r²SCAN and HSE06 each relaxed its ends and its elastic band, unless a member's note says otherwise. The other hybrids are single points on HSE06's path, and the other functionals on r²SCAN's. Each member has its own lowest route, so the partner atoms can differ, as well as what the series changes. A route has a start and an end. Each is this route's own local minimum, with the reactants or the products side by side, and their lowest form can lie well under it. A site alone was relaxed once from the clean stack's structure, with no search for lower forms. Against 10 measured activation energies of H₂'s reaction with dangling bonds and of the H's loss, with zero-point terms, HSE06 was 0.35 eV off on average (16% of their size). That missed our marks, but beat predicting no change between like cases. The others' mean misses were: HISS 0.36 eV (17%), r²SCAN 0.39 eV (18%). At the Si and Ge of a channel, its barriers counted from H₂ in the gas were on average 0.33 eV too low (21%), and its energies to free an H atom 0.48 eV too high (18%). Some of the measured barriers count from H₂ dissolved in the oxide, which could move that first error by 0.1 eV (6%) either way. Those are all in Si, SiGe, SiC or SiO₂, and no other material's, passivant's or step's energy was checked. On HfO₂/SiO₂ on Si(001) (model 2): The disorder of so small a cell leaves a built-in field of about 0.6 V/nm in the film, in HSE06, which shifts its levels with depth."], "members": [{"member": "at a depth of -0.5 Å (O99, which was bonded to two O and two Si)", "HSE06": 1.45, "HISS": 1.53, "r²SCAN": 1.41, "r²SCAN+rVV10": 1.41, "RPBE": 1.56}, {"member": "at a depth of 0.5 Å (O102, which was bonded to four O)", "note": "In HSE06 and r²SCAN the step between the relaxed ends differs from its name, as Si216–O290 also forms. The two paths differ in whether Hf125–O174 changes, so some of the functionals' spread may come from that.", "HSE06": 2.57, "HISS": 2.73, "r²SCAN": 2.45, "r²SCAN+rVV10": 2.43, "RPBE": 2.52}, {"member": "at a depth of 0.8 Å (O104, which was bonded to four O)", "HSE06": 1.06, "HISS": 1.04, "r²SCAN": 1.08, "r²SCAN+rVV10": 1.07, "RPBE": 1.25}, {"member": "at a depth of 2.6 Å (O255, which was bonded to four O)", "note": "In HSE06 and r²SCAN an atom over 5 Å away moves by over 0.4 Å between the ends, so the energies may include a change in the stack itself.", "HSE06": 0.91, "HISS": 0.96, "r²SCAN": 0.95, "r²SCAN+rVV10": 0.95, "RPBE": 0.96}], "agreement": {"margin": 0.05, "all methods": {"on_each_member's_sign": {"agree": 4, "disagree": 0}, "on_each_pair's_order": {"agree": 6, "disagree": 0}}, "HISS against HSE06": {"on_each_member's_sign": {"agree": 4, "disagree": 0}, "on_each_pair's_order": {"agree": 6, "disagree": 0}, "mean_difference": 0.0675, "mean_absolute_difference_as_percent_of_the_mean_size": 5.2, "mean_absolute_difference_in_changes_between_members_as_percent_of_their_mean_size": 10.6}, "r²SCAN against HSE06": {"on_each_member's_sign": {"agree": 4, "disagree": 0}, "on_each_pair's_order": {"agree": 6, "disagree": 0}, "mean_difference": -0.025, "mean_absolute_difference_as_percent_of_the_mean_size": 3.7, "mean_absolute_difference_in_changes_between_members_as_percent_of_their_mean_size": 10.1}, "r²SCAN+rVV10 against HSE06": {"on_each_member's_sign": {"agree": 4, "disagree": 0}, "on_each_pair's_order": {"agree": 6, "disagree": 0}, "mean_difference": -0.0325, "mean_absolute_difference_as_percent_of_the_mean_size": 3.8, "mean_absolute_difference_in_changes_between_members_as_percent_of_their_mean_size": 11.0}, "RPBE against HSE06": {"on_each_member's_sign": {"agree": 4, "disagree": 0}, "on_each_pair's_order": {"agree": 6, "disagree": 0}, "mean_difference": 0.075, "mean_absolute_difference_as_percent_of_the_mean_size": 6.7, "mean_absolute_difference_in_changes_between_members_as_percent_of_their_mean_size": 14.5}}}, {"quantity": "the reverse barrier, in eV", "methods_and_checks": ["Plane-wave PAW DFT, with waves that fade out about a cutoff of 510 eV and end at 561, the one k-point (¼, ¼, ¼) and 0.01 eV of Gaussian smearing. A learned potential proposed each route, and r²SCAN and HSE06 each relaxed its ends and its elastic band, unless a member's note says otherwise. The other hybrids are single points on HSE06's path, and the other functionals on r²SCAN's. Each member has its own lowest route, so the partner atoms can differ, as well as what the series changes. A route has a start and an end. Each is this route's own local minimum, with the reactants or the products side by side, and their lowest form can lie well under it. A site alone was relaxed once from the clean stack's structure, with no search for lower forms. Against 10 measured activation energies of H₂'s reaction with dangling bonds and of the H's loss, with zero-point terms, HSE06 was 0.35 eV off on average (16% of their size). That missed our marks, but beat predicting no change between like cases. The others' mean misses were: HISS 0.36 eV (17%), r²SCAN 0.39 eV (18%). At the Si and Ge of a channel, its barriers counted from H₂ in the gas were on average 0.33 eV too low (21%), and its energies to free an H atom 0.48 eV too high (18%). Some of the measured barriers count from H₂ dissolved in the oxide, which could move that first error by 0.1 eV (6%) either way. Those are all in Si, SiGe, SiC or SiO₂, and no other material's, passivant's or step's energy was checked. On HfO₂/SiO₂ on Si(001) (model 2): The disorder of so small a cell leaves a built-in field of about 0.6 V/nm in the film, in HSE06, which shifts its levels with depth."], "members": [{"member": "at a depth of -0.5 Å (O99, which was bonded to two O and two Si)", "HSE06": 1.63, "HISS": 1.85, "r²SCAN": 1.68, "r²SCAN+rVV10": 1.64, "RPBE": 1.43}, {"member": "at a depth of 0.5 Å (O102, which was bonded to four O)", "note": "In HSE06 and r²SCAN the step between the relaxed ends differs from its name, as Si216–O290 also forms. The two paths differ in whether Hf125–O174 changes, so some of the functionals' spread may come from that.", "HSE06": 2.4, "HISS": 2.67, "r²SCAN": 2.39, "r²SCAN+rVV10": 2.38, "RPBE": 1.99}, {"member": "at a depth of 0.8 Å (O104, which was bonded to four O)", "HSE06": 2.75, "HISS": 2.98, "r²SCAN": 2.8, "r²SCAN+rVV10": 2.77, "RPBE": 2.6}, {"member": "at a depth of 2.6 Å (O255, which was bonded to four O)", "note": "In HSE06 and r²SCAN an atom over 5 Å away moves by over 0.4 Å between the ends, so the energies may include a change in the stack itself.", "HSE06": 3.38, "HISS": 3.66, "r²SCAN": 3.47, "r²SCAN+rVV10": 3.45, "RPBE": 3.3}], "agreement": {"margin": 0.05, "all methods": {"on_each_member's_sign": {"agree": 4, "disagree": 0}, "on_each_pair's_order": {"agree": 6, "disagree": 0}}, "HISS against HSE06": {"on_each_member's_sign": {"agree": 4, "disagree": 0}, "on_each_pair's_order": {"agree": 6, "disagree": 0}, "mean_difference": 0.25, "mean_absolute_difference_as_percent_of_the_mean_size": 9.8, "mean_absolute_difference_in_changes_between_members_as_percent_of_their_mean_size": 3.9}, "r²SCAN against HSE06": {"on_each_member's_sign": {"agree": 4, "disagree": 0}, "on_each_pair's_order": {"agree": 6, "disagree": 0}, "mean_difference": 0.045, "mean_absolute_difference_as_percent_of_the_mean_size": 2.0, "mean_absolute_difference_in_changes_between_members_as_percent_of_their_mean_size": 5.4}, "r²SCAN+rVV10 against HSE06": {"on_each_member's_sign": {"agree": 4, "disagree": 0}, "on_each_pair's_order": {"agree": 6, "disagree": 0}, "mean_difference": 0.02, "mean_absolute_difference_as_percent_of_the_mean_size": 1.2, "mean_absolute_difference_in_changes_between_members_as_percent_of_their_mean_size": 5.0}, "RPBE against HSE06": {"on_each_member's_sign": {"agree": 4, "disagree": 0}, "on_each_pair's_order": {"agree": 6, "disagree": 0}, "mean_difference": -0.21, "mean_absolute_difference_as_percent_of_the_mean_size": 8.3, "mean_absolute_difference_in_changes_between_members_as_percent_of_their_mean_size": 18.6}}}, {"quantity": "the reaction energy, in eV", "methods_and_checks": ["Plane-wave PAW DFT, with waves that fade out about a cutoff of 510 eV and end at 561, the one k-point (¼, ¼, ¼) and 0.01 eV of Gaussian smearing. A learned potential proposed each route, and r²SCAN and HSE06 each relaxed its ends and its elastic band, unless a member's note says otherwise. The other hybrids are single points on HSE06's path, and the other functionals on r²SCAN's. Each member has its own lowest route, so the partner atoms can differ, as well as what the series changes. A route has a start and an end. Each is this route's own local minimum, with the reactants or the products side by side, and their lowest form can lie well under it. A site alone was relaxed once from the clean stack's structure, with no search for lower forms. Against 10 measured activation energies of H₂'s reaction with dangling bonds and of the H's loss, with zero-point terms, HSE06 was 0.35 eV off on average (16% of their size). That missed our marks, but beat predicting no change between like cases. The others' mean misses were: HISS 0.36 eV (17%), r²SCAN 0.39 eV (18%). At the Si and Ge of a channel, its barriers counted from H₂ in the gas were on average 0.33 eV too low (21%), and its energies to free an H atom 0.48 eV too high (18%). Some of the measured barriers count from H₂ dissolved in the oxide, which could move that first error by 0.1 eV (6%) either way. Those are all in Si, SiGe, SiC or SiO₂, and no other material's, passivant's or step's energy was checked. On HfO₂/SiO₂ on Si(001) (model 2): The disorder of so small a cell leaves a built-in field of about 0.6 V/nm in the film, in HSE06, which shifts its levels with depth."], "members": [{"member": "at a depth of -0.5 Å (O99, which was bonded to two O and two Si)", "HSE06": -0.18, "HISS": -0.32, "r²SCAN": -0.27, "r²SCAN+rVV10": -0.24, "RPBE": 0.13}, {"member": "at a depth of 0.5 Å (O102, which was bonded to four O)", "note": "In HSE06 and r²SCAN the step between the relaxed ends differs from its name, as Si216–O290 also forms. The two paths differ in whether Hf125–O174 changes, so some of the functionals' spread may come from that.", "HSE06": 0.17, "HISS": 0.06, "r²SCAN": 0.07, "r²SCAN+rVV10": 0.05, "RPBE": 0.53}, {"member": "at a depth of 0.8 Å (O104, which was bonded to four O)", "HSE06": -1.69, "HISS": -1.94, "r²SCAN": -1.73, "r²SCAN+rVV10": -1.7, "RPBE": -1.35}, {"member": "at a depth of 2.6 Å (O255, which was bonded to four O)", "note": "In HSE06 and r²SCAN an atom over 5 Å away moves by over 0.4 Å between the ends, so the energies may include a change in the stack itself.", "HSE06": -2.47, "HISS": -2.7, "r²SCAN": -2.51, "r²SCAN+rVV10": -2.51, "RPBE": -2.34}], "agreement": {"margin": 0.05, "all methods": {"on_each_member's_sign": {"agree": 2, "disagree": 1, "too_close_to_tell": 1}, "on_each_pair's_order": {"agree": 6, "disagree": 0}}, "HISS against HSE06": {"on_each_member's_sign": {"agree": 4, "disagree": 0}, "on_each_pair's_order": {"agree": 6, "disagree": 0}, "mean_difference": -0.182, "mean_absolute_difference_as_percent_of_the_mean_size": 16.2, "mean_absolute_difference_in_changes_between_members_as_percent_of_their_mean_size": 5.4}, "r²SCAN against HSE06": {"on_each_member's_sign": {"agree": 4, "disagree": 0}, "on_each_pair's_order": {"agree": 6, "disagree": 0}, "mean_difference": -0.0675, "mean_absolute_difference_as_percent_of_the_mean_size": 6.0, "mean_absolute_difference_in_changes_between_members_as_percent_of_their_mean_size": 2.4}, "r²SCAN+rVV10 against HSE06": {"on_each_member's_sign": {"agree": 3, "disagree": 0, "too_close_to_tell": 1}, "on_each_pair's_order": {"agree": 6, "disagree": 0}, "mean_difference": -0.0575, "mean_absolute_difference_as_percent_of_the_mean_size": 5.1, "mean_absolute_difference_in_changes_between_members_as_percent_of_their_mean_size": 3.7}, "RPBE against HSE06": {"on_each_member's_sign": {"agree": 3, "disagree": 1}, "on_each_pair's_order": {"agree": 6, "disagree": 0}, "mean_difference": 0.285, "mean_absolute_difference_as_percent_of_the_mean_size": 25.3, "mean_absolute_difference_in_changes_between_members_as_percent_of_their_mean_size": 7.6}}}, {"quantity": "the top's height over the separated reactants, with the site neutral, any molecule in the gas and any carrier at the band edge of Si, in eV", "methods_and_checks": ["Plane-wave PAW DFT, with waves that fade out about a cutoff of 510 eV and end at 561, the one k-point (¼, ¼, ¼) and 0.01 eV of Gaussian smearing. A learned potential proposed each route, and r²SCAN and HSE06 each relaxed its ends and its elastic band, unless a member's note says otherwise. The other hybrids are single points on HSE06's path, and the other functionals on r²SCAN's. Each member has its own lowest route, so the partner atoms can differ, as well as what the series changes. A route has a start and an end. Each is this route's own local minimum, with the reactants or the products side by side, and their lowest form can lie well under it. A site alone was relaxed once from the clean stack's structure, with no search for lower forms. Against 10 measured activation energies of H₂'s reaction with dangling bonds and of the H's loss, with zero-point terms, HSE06 was 0.35 eV off on average (16% of their size). That missed our marks, but beat predicting no change between like cases. The others' mean misses were: HISS 0.36 eV (17%), r²SCAN 0.39 eV (18%). At the Si and Ge of a channel, its barriers counted from H₂ in the gas were on average 0.33 eV too low (21%), and its energies to free an H atom 0.48 eV too high (18%). Some of the measured barriers count from H₂ dissolved in the oxide, which could move that first error by 0.1 eV (6%) either way. Those are all in Si, SiGe, SiC or SiO₂, and no other material's, passivant's or step's energy was checked. On HfO₂/SiO₂ on Si(001) (model 2): The disorder of so small a cell leaves a built-in field of about 0.6 V/nm in the film, in HSE06, which shifts its levels with depth."], "members": [{"member": "at a depth of -0.5 Å (O99, which was bonded to two O and two Si)", "HSE06": 1.19, "HISS": 1.24, "r²SCAN": 0.95, "r²SCAN+rVV10": 0.74, "RPBE": 1.55}, {"member": "at a depth of 0.5 Å (O102, which was bonded to four O)", "note": "In HSE06 and r²SCAN the step between the relaxed ends differs from its name, as Si216–O290 also forms. The two paths differ in whether Hf125–O174 changes, so some of the functionals' spread may come from that.", "HSE06": 2.34, "HISS": 2.46, "r²SCAN": 2.05, "r²SCAN+rVV10": 1.84, "RPBE": 2.55}, {"member": "at a depth of 0.8 Å (O104, which was bonded to four O)", "HSE06": 1.11, "HISS": 1.04, "r²SCAN": 0.89, "r²SCAN+rVV10": 0.66, "RPBE": 1.69}, {"member": "at a depth of 2.6 Å (O255, which was bonded to four O)", "note": "In HSE06 and r²SCAN an atom over 5 Å away moves by over 0.4 Å between the ends, so the energies may include a change in the stack itself.", "HSE06": 0.86, "HISS": 0.85, "r²SCAN": 0.71, "r²SCAN+rVV10": 0.53, "RPBE": 1.41}], "agreement": {"margin": 0.05, "all methods": {"on_each_member's_sign": {"agree": 4, "disagree": 0}, "on_each_pair's_order": {"agree": 5, "disagree": 1}}, "HISS against HSE06": {"on_each_member's_sign": {"agree": 4, "disagree": 0}, "on_each_pair's_order": {"agree": 6, "disagree": 0}, "mean_difference": 0.0225, "mean_absolute_difference_as_percent_of_the_mean_size": 4.5, "mean_absolute_difference_in_changes_between_members_as_percent_of_their_mean_size": 13.9}, "r²SCAN against HSE06": {"on_each_member's_sign": {"agree": 4, "disagree": 0}, "on_each_pair's_order": {"agree": 6, "disagree": 0}, "mean_difference": -0.225, "mean_absolute_difference_as_percent_of_the_mean_size": 16.4, "mean_absolute_difference_in_changes_between_members_as_percent_of_their_mean_size": 9.7}, "r²SCAN+rVV10 against HSE06": {"on_each_member's_sign": {"agree": 4, "disagree": 0}, "on_each_pair's_order": {"agree": 6, "disagree": 0}, "mean_difference": -0.432, "mean_absolute_difference_as_percent_of_the_mean_size": 31.5, "mean_absolute_difference_in_changes_between_members_as_percent_of_their_mean_size": 11.3}, "RPBE against HSE06": {"on_each_member's_sign": {"agree": 4, "disagree": 0}, "on_each_pair's_order": {"agree": 5, "disagree": 1}, "mean_difference": 0.425, "mean_absolute_difference_as_percent_of_the_mean_size": 30.9, "mean_absolute_difference_in_changes_between_members_as_percent_of_their_mean_size": 28.8}}}]}